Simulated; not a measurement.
{"material": "amorphous La₂Si₂O₇ on GaN", "family": "amorphous insulators on GaN and silicon carbide", "design": {"channel": "GaN", "host": "Si", "guest": "La", "share": 0.5, "nitrogen": 0}, "what": "one cell of amorphous La₂Si₂O₇", "formula": "La18O63Si18", "method": "Quenched from the melt with the learned potential PET-MAD, which also gave the vibrations, and relaxed with its cell in r²SCAN (our DFT code). The gap with vibrations is from one snapshot, so its difference from the gap at rest is noisy. A gap is at Γ. It passes over one filled level for every 20 anions, and up to as many empty ones that are spread over fewer than ten atoms. The optical permittivity is from r²SCAN in VASP.", "check_against_measurements": {"summary": "Barriers for holes were compared with 18 photoemission values from three groups, mostly of simple oxides on GaN. A change of insulator within one group's values was 0.63 eV off, against 1.03 eV for predicting no change, but among the metal oxides alone it was hardly better than predicting no change. Barriers for electrons failed the same check (1.6 eV off, no better than no change), and oxynitrides, the interface's own dipole and the other properties are unchecked.", "properties": {"barrier for holes": {"bar": "missed, with an error in a change of 0.63 eV, where 0.5 was allowed and predicting no change gives 1.03", "least_change_taken_as_resolved": "0.65 eV"}}, "failed": {"barrier for electrons": "an error in a change of 1.63 eV, against a bar of 0.50 and 1.60 for predicting no change"}}, "known_limit": "Against 12 measured cases on GaN and SiC, ten of this method's conduction edges were within about 0.8 eV, as often high as low. MgO's was about 3 eV too low, and that of an oxide of Al and Ti 1.5 eV too high. So a change in the barrier for electrons between insulators was no better than predicting none.", "caveats": ["By our own rule, a cell is partly crystallised if its cations' strongest Bragg peak is over half a perfect crystal's. Glassy ones have 0.15 to 0.4 of it, and some lie between.", "The hybrid's gaps of these glasses can miss those of real films by about 2 eV either way. Silica's is 9.9 eV against a measured 8.9 (Afanas'ev and Stesmans, 2000), and MgO's barriers on GaN are 2.3 eV for holes and 0.1 for electrons, against a measured 1.2 and 2.8 (Supardan and colleagues, 2019)."], "quench_ps": 13.8, "partly_crystallised": false, "density_g_cm3": 4.532, "optical_permittivity_zz": 3.188, "gap_ev": {"r2scan": 4.91, "hse06": 5.601, "dielectric_dependent_pbe0": 6.922, "dielectric_dependent_pbe0_with_vibrations": 7.218}, "cations": {"La": {"anions_around": 7.111, "median_bond_angstrom": 2.539}, "Si": {"anions_around": 4.0, "median_bond_angstrom": 1.628}}, "largest_force_left_ev_angstrom": 0.025, "structure_from_learned_potential": {"lattice_angstrom": [[11.364, 0.0, 0.0], [0.0, 11.364, 0.0], [0.0, 0.0, 11.364]], "sites_fractional": [["Si", 0.4625, 0.8201, 0.3604], ["Si", 0.1119, 0.7512, 0.4304], ["O", 0.1448, 0.8039, 0.5578], ["La", 0.8428, 0.559, 0.3301], ["La", 0.4825, 0.5298, 0.5033], ["O", 0.2958, 0.5919, 0.6138], ["Si", 0.4123, 0.0582, 0.8398], ["La", 0.0005, 0.7642, 0.1669], ["O", 0.473, 0.3328, 0.6183], ["O", 0.773, 0.9228, 0.4203], ["Si", 0.9697, 0.2772, 0.4106], ["O", 0.7041, 0.5191, 0.4904], ["O", 0.6065, 0.13, 0.6047], ["La", 0.6624, 0.937, 0.6337], ["O", 0.4281, 0.6921, 0.8147], ["O", 0.1724, 0.1276, 0.0203], ["O", 0.8686, 0.0814, 0.7242], ["Si", 0.2039, 0.7483, 0.9722], ["O", 0.9097, 0.0071, 0.9496], ["O", 0.1081, 0.4675, 0.8854], ["La", 0.7645, 0.0346, 0.2234], ["Si", 0.5578, 0.6563, 0.7591], ["O", 0.0487, 0.3488, 0.3165], ["O", 0.188, 0.7102, 0.8364], ["O", 0.959, 0.7555, 0.414], ["O", 0.9664, 0.9654, 0.2299], ["O", 0.3786, 0.1031, 0.2543], ["O", 0.6931, 0.3862, 0.9782], ["La", 0.9625, 0.3781, 0.7655], ["O", 0.4345, 0.1778, 0.4519], ["Si", 0.0185, 0.0443, 0.3354], ["O", 0.6043, 0.1257, 0.3046], ["La", 0.2708, 0.9847, 0.1334], ["O", 0.9229, 0.1548, 0.3448], ["La", 0.5977, 0.34, 0.2215], ["Si", 0.3548, 0.3526, 0.0414], ["Si", 0.4787, 0.0825, 0.3499], ["Si", 0.6475, 0.766, 0.1961], ["O", 0.0417, 0.903, 0.7872], ["La", 0.2501, 0.2742, 0.3414], ["O", 0.8518, 0.3584, 0.4349], ["O", 0.7862, 0.7356, 0.2035], ["Si", 0.2013, 0.1822, 0.8948], ["Si", 0.7378, 0.3847, 0.5219], ["La", 0.2844, 0.5099, 0.8131], ["Si", 0.8904, 0.8707, 0.4772], ["O", 0.2509, 0.4144, 0.4871], ["O", 0.4866, 0.9527, 0.4156], ["O", 0.4725, 0.2874, 0.0737], ["O", 0.8655, 0.8366, 0.6121], ["O", 0.9247, 0.7716, 0.9442], ["O", 0.6354, 0.8976, 0.1402], ["O", 0.4538, 0.9462, 0.7575], ["O", 0.5763, 0.6821, 0.1033], ["O", 0.2871, 0.2995, 0.9209], ["O", 0.5629, 0.7398, 0.6408], ["Si", 0.8105, 0.057, 0.8518], ["La", 0.775, 0.5828, 0.999], ["O", 0.0325, 0.2379, 0.5317], ["O", 0.1357, 0.6084, 0.4314], ["Si", 0.9937, 0.8938, 0.9189], ["O", 0.6277, 0.311, 0.4593], ["O", 0.9161, 0.3413, 0.9847], ["O", 0.1657, 0.6503, 0.0699], ["O", 0.2617, 0.3613, 0.1516], ["O", 0.9958, 0.9748, 0.4634], ["O", 0.4123, 0.0132, 0.976], ["O", 0.3764, 0.4902, 0.0019], ["O", 0.452, 0.4839, 0.3057], ["O", 0.2729, 0.089, 0.8058], ["O", 0.399, 0.7384, 0.4562], ["O", 0.3308, 0.791, 0.0159], ["O", 0.0825, 0.514, 0.6388], ["O", 0.7664, 0.1859, 0.9008], ["O", 0.5889, 0.7537, 0.3283], ["O", 0.7247, 0.4879, 0.203], ["O", 0.1534, 0.802, 0.3062], ["La", 0.6008, 0.3244, 0.7942], ["La", 0.3382, 0.7968, 0.6549], ["O", 0.9467, 0.57, 0.1492], ["O", 0.5465, 0.5195, 0.7255], ["O", 0.4914, 0.1708, 0.824], ["O", 0.7031, 0.9657, 0.8391], ["La", 0.3757, 0.6228, 0.172], ["O", 0.1496, 0.0888, 0.3194], ["La", 0.9847, 0.6962, 0.7342], ["La", 0.056, 0.0671, 0.6598], ["Si", 0.5338, 0.2318, 0.5421], ["La", 0.5344, 0.8449, 0.9539], ["O", 0.0931, 0.2151, 0.8078], ["O", 0.3946, 0.8293, 0.2375], ["O", 0.8761, 0.5538, 0.8166], ["O", 0.6542, 0.6919, 0.8575], ["La", 0.074, 0.4327, 0.0803], ["O", 0.1154, 0.8699, 0.003], ["O", 0.7651, 0.3507, 0.6547], ["Si", 0.1865, 0.5272, 0.5409], ["Si", 0.7891, 0.2834, 0.0074], ["O", 0.7647, 0.2215, 0.1317]]}, "structure_after_r2scan": {"lattice_angstrom": [[11.827, 0.169, 0.151], [0.169, 11.441, 0.151], [0.151, 0.151, 10.874]], "sites_fractional": [["Si", 0.4678, 0.8232, 0.3504], ["Si", 0.1262, 0.762, 0.4162], ["O", 0.1609, 0.815, 0.5439], ["La", 0.8445, 0.5469, 0.3385], ["La", 0.4868, 0.5287, 0.5092], ["O", 0.2912, 0.5926, 0.6116], ["Si", 0.4172, 0.0486, 0.8385], ["La", 0.9872, 0.7627, 0.1664], ["O", 0.5008, 0.3244, 0.6158], ["O", 0.7837, 0.9183, 0.4211], ["Si", 0.9699, 0.2779, 0.4093], ["O", 0.6943, 0.4998, 0.4948], ["O", 0.6032, 0.0977, 0.5842], ["La", 0.6596, 0.9126, 0.6318], ["O", 0.4148, 0.6941, 0.8262], ["O", 0.1764, 0.135, 0.0131], ["O", 0.9137, 0.1383, 0.7409], ["Si", 0.1896, 0.7505, 0.9752], ["O", 0.9099, 0.0121, 0.9525], ["O", 0.1007, 0.474, 0.8753], ["La", 0.7593, 0.038, 0.2262], ["Si", 0.5379, 0.6492, 0.7672], ["O", 0.033, 0.3582, 0.3066], ["O", 0.1855, 0.718, 0.8323], ["O", 0.9803, 0.7602, 0.4101], ["O", 0.9593, 0.9664, 0.2325], ["O", 0.3579, 0.1013, 0.2608], ["O", 0.7015, 0.3903, 0.9863], ["La", 0.9631, 0.3727, 0.758], ["O", 0.4423, 0.1867, 0.4451], ["Si", 0.0085, 0.0445, 0.3381], ["O", 0.584, 0.1197, 0.2754], ["La", 0.2524, 0.984, 0.1387], ["O", 0.9202, 0.159, 0.3501], ["La", 0.5962, 0.351, 0.2185], ["Si", 0.3493, 0.3612, 0.0511], ["Si", 0.468, 0.0839, 0.3414], ["Si", 0.6611, 0.7668, 0.2038], ["O", 0.0315, 0.9078, 0.775], ["La", 0.2367, 0.2598, 0.3579], ["O", 0.8628, 0.3555, 0.4661], ["O", 0.7923, 0.7298, 0.2227], ["Si", 0.2173, 0.1938, 0.8864], ["Si", 0.7346, 0.3679, 0.5337], ["La", 0.2796, 0.518, 0.821], ["Si", 0.8978, 0.8657, 0.4803], ["O", 0.2536, 0.4173, 0.4808], ["O", 0.4719, 0.953, 0.4131], ["O", 0.4757, 0.3122, 0.0599], ["O", 0.8645, 0.8113, 0.6127], ["O", 0.9225, 0.7762, 0.9459], ["O", 0.6532, 0.895, 0.1354], ["O", 0.455, 0.9338, 0.7577], ["O", 0.6005, 0.6799, 0.1119], ["O", 0.2968, 0.3084, 0.92], ["O", 0.5393, 0.7142, 0.6299], ["Si", 0.8299, 0.0778, 0.8426], ["La", 0.7715, 0.5857, 0.0007], ["O", 0.0566, 0.2366, 0.5159], ["O", 0.1656, 0.6212, 0.4081], ["Si", 0.9865, 0.8976, 0.9144], ["O", 0.6524, 0.2842, 0.4521], ["O", 0.9193, 0.3327, 0.9815], ["O", 0.1459, 0.6493, 0.0717], ["O", 0.2569, 0.3442, 0.1632], ["O", 0.9898, 0.9751, 0.475], ["O", 0.4031, 0.0042, 0.9816], ["O", 0.3452, 0.5029, 0.0257], ["O", 0.4528, 0.4959, 0.305], ["O", 0.288, 0.0967, 0.7972], ["O", 0.3931, 0.7338, 0.4331], ["O", 0.3071, 0.7869, 0.0299], ["O", 0.0761, 0.5252, 0.6133], ["O", 0.7616, 0.185, 0.9139], ["O", 0.5971, 0.7679, 0.3407], ["O", 0.7296, 0.4843, 0.2138], ["O", 0.165, 0.8116, 0.2822], ["La", 0.5864, 0.3181, 0.8207], ["La", 0.3383, 0.7965, 0.6483], ["O", 0.9402, 0.5665, 0.1452], ["O", 0.5201, 0.5109, 0.7518], ["O", 0.5035, 0.1503, 0.8235], ["O", 0.7449, 0.9852, 0.7941], ["La", 0.3308, 0.6325, 0.2122], ["O", 0.1362, 0.0822, 0.3191], ["La", 0.9897, 0.688, 0.7374], ["La", 0.08, 0.0749, 0.6602], ["Si", 0.5486, 0.2175, 0.5354], ["La", 0.5056, 0.825, 0.9829], ["O", 0.1224, 0.2364, 0.7899], ["O", 0.4167, 0.8325, 0.2147], ["O", 0.8755, 0.552, 0.8133], ["O", 0.6358, 0.6955, 0.8521], ["La", 0.069, 0.4299, 0.0797], ["O", 0.1037, 0.8724, 0.0002], ["O", 0.7487, 0.3376, 0.6758], ["Si", 0.1916, 0.5331, 0.5305], ["Si", 0.7948, 0.285, 0.0137], ["O", 0.7698, 0.2307, 0.1487]]}, "run_times": ["r²SCAN and HSE06 on the channel's crystal in our DFT code (4 atoms): 11 s on 16 vCPUs (Intel Xeon).", "melt, quench and vibrations of the glass with PET-MAD, 6 runs (99 atoms): 2,179 to 2,580 s each on 4 vCPUs (AMD EPYC).", "r²SCAN relaxation of the glass in our DFT code, 6 runs (99 atoms): 121 to 336 s each on 16 vCPUs (AMD EPYC, Intel Xeon).", "levels of the glass in our DFT code, once with HSE06 and twice with dielectric-dependent PBE0, 6 runs (99 atoms): 197 to 767 s each on 16 vCPUs (AMD EPYC, Intel Xeon).", "melt and quench of the insulator on the channel with PET-MAD, 10 runs (287 atoms): 859 to 2,000 s each on 16 vCPUs (AMD EPYC, Intel Xeon).", "r²SCAN relaxation of the stack in our DFT code, 10 runs (377 atoms): 502 to 1,003 s each on 16 vCPUs (AMD EPYC, Intel Xeon)."]}